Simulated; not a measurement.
{"formula": "SrAs2O6", "space_group": "P-31m", "property": "refractive index and optical absorption", "method": {"name": "r²SCAN by independent particles, moved to HSE06's gap, without excitons, local fields, phonons or spin–orbit coupling", "program": "dft", "known_error": "In our tests on 54 crystals with direct gaps over 1.2 eV, it missed the refractive index measured below the gap by 3% on average, while Abbe numbers were about a quarter too high, and absorption near the edge was often only half the measured."}, "notes": ["Coordinates of k are in the reciprocal axes of the conventional cell.", "The remaining notes are on the crystal's structure and ground state.", "The gap in r²SCAN is typically 20 to 30% too narrow, by our tests."], "structure": {"cell": {"a": 4.871, "c": 5.46}, "sites": [["Sr", "1a", 0, 0, 0], ["As", "2d", "1/3", "2/3", 0.5], ["O", "6k", 0.3829, 0, 0.31]], "relaxed_in": "r²SCAN", "starting_structure": "a calculated one from the Materials Project"}, "values": {"refractive_index_at_long_wavelengths": 1.79, "electronic_permittivity": 3.21, "refractive_index_at_589_nm": 1.81, "refractive_index_at_589_nm_by_polarisation": {"across c": 1.82, "along c": 1.78}, "birefringence_at_long_wavelengths": 0.039, "birefringence_at_589_nm": 0.042, "abbe_number": 56, "onset_of_direct_absorption_at_1_per_μm_eV": 5.96, "onset_above_band_gap_eV": 0.36, "onset_of_direct_absorption_at_10_per_μm_eV": 6.43, "direct_absorption_at_589_nm_per_μm": 0, "efficiency_of_an_ideal_solar_cell_0.5_μm_thick_by_direct_absorption_percent": 0.0}, "ground_state": {"method": "r²SCAN", "program": "dft", "energy_above_hull_meV_per_atom": 0, "magnetic_order": "none"}, "notes_on_the_results": {"notes": ["Every transition is moved up by 1.18 eV, which makes the least direct gap 5.87 eV, as in HSE06. The band gap in HSE06 is 5.60 eV, and without phonons nothing is absorbed between the two.", "The transition across r²SCAN's least direct gap, at a point near k = (0.04, 0, 0), is weak: its Kane energy 2|p|²/m is 0.34 eV, as a mean over polarisations (0.45 across c and 0.10 along c). That is summed over the 2 transitions within about 0.03 eV of the lowest. The first transition at that point whose mean Kane energy is 1 eV or more lies 0.32 eV higher.", "Some polarisation reaches 1 per μm at 5.93 eV, and at 6.06 eV all of them do, a spread of 0.13 eV. By axis, it is first reached at 5.93 eV across c and 6.06 eV along c.", "Up to 13 eV, the mean ε₂, smoothed, has peaks of 2.6 at 7.8 eV, 4.8 at 10.7 eV, 4.8 at 11.5 eV and 5.8 at 12.5 eV.", "The onsets share the error of HSE06's gap. In our tests on crystals other than halides to which it gave 4 to 6 eV, HSE06 missed 14 measured band gaps by 0.4 eV on average, nearly always too narrow, and 28 edges of absorption by as much, either way."]}, "run_times": {"this_property": ["HSE06 single point with band energies (9 atoms, 4×4×4 k-mesh, bands at 5 k-points): 27 s on 16 vCPUs (AMD EPYC).", "r²SCAN single point with independent-particle optics, 2 runs (9 atoms, 180 k-points): 4 s (1 k-point for the optics, 22 empty bands) and 2.4 min (31 empty bands) on 4 vCPUs (AMD EPYC).", "Together these used 17 vCPU-minutes."]}}